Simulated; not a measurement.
{"formula": "Li8Sb2Po", "space_group": "Immm", "property": "relaxed structure and formation energy", "method": {"name": "r²SCAN", "program": "our DFT code", "known_error": "On compounds other than oxides and halides in our tests, it missed measured formation enthalpies by 0.06 eV per atom and volumes by 1.6% on average."}, "notes": ["A learned potential took the relaxation's first steps, and DFT finished it. No distortion of lower symmetry was looked for, except any that an order of spins or orbitals brings, so the crystal may be unstable against one.", "The values with spin–orbit coupling rest on a further run, with no atom moved. All the others leave it out. In our tests on six compounds, our DFT code and VASP differed by 0.01 eV per atom on average in the coupling's effect on the formation energy.", "The hull is built from a list of measured and predicted phases of these elements, in the same method. Most of those were relaxed by a learned potential and then loosely by DFT, which in a few left the potential's cell as it was.", "Without spin–orbit coupling, which lowers free atoms of Tl, Pb, Bi and Po, the cohesive energy is too high.", "The density takes Po's mass number as 209.", "A label such as Li1 counts that element's sites, in the structure's order.", "Our list of phases has no other structure of this formula, so none was compared.", "Nearly all the compounds of Po from which the hull is built are copies of like elements' compounds, so a missing competing phase is likelier than usual.", "Polonium has no stable isotope, so this crystal is radioactive.", "Without spin–orbit coupling, the gap in r²SCAN of a compound of Pb, Bi or Po can be far wider than the real one, as it is in PbTe and Bi₂Te₃.", "With spin–orbit coupling a gap in r²SCAN is usually too narrow, so it needn't be nearer the real one than the gap without."], "values": {"formation_energy_eV_per_atom": -0.796, "energy_above_hull_meV_per_atom": 19, "cohesive_energy_eV_per_atom": 2.6, "band_gap_eV": 1.32, "gap_is_direct": true, "least_direct_gap_eV": 1.32, "density_g_per_cm3": 3.89, "volume_Å3_per_atom": 19.71, "magnetic_order": "none", "formation_energy_with_spin_orbit_eV_per_atom": -0.772, "band_gap_with_spin_orbit_eV": 1.07, "least_direct_gap_with_spin_orbit_eV": 1.3, "dimensions_of_bonding": 3, "is_polar": false, "nearest_neighbours_Å": {"Li–Li": 2.72, "Li–Sb": 2.8, "Li–Po": 2.88}, "neighbours": {"Li1": "7 Li (1 at 2.82, 2 at 3.17 and 4 at 3.25 Å), 2 Sb at 2.86 Å and 2 Po at 3.00 Å", "Li2": "8 Li (2 at 2.72, 4 at 2.94 and 2 at 3.17 Å), 4 Sb (2 at 3.08 and 2 at 3.31 Å) and 2 Po at 3.44 Å", "Li3": "6 Li at 2.72 to 3.25 Å, 3 Sb (2 at 2.80 and 1 at 2.89 Å) and 1 Po at 2.88 Å", "Sb": "12 Li at 2.80 to 3.31 Å [distorted anticuboctahedron]", "Po": "12 Li (4 at 2.88, 4 at 3.00 and 4 at 3.44 Å) [distorted cuboctahedron]"}, "lowest_mixture_of_other_formulas": [{"formula": "Li3Sb", "space_group": "P6_3/mmc", "share_of_atoms": 0.727, "formation_energy_eV_per_atom": -0.742, "structure_is_from": "the Materials Project"}, {"formula": "Li2Po", "space_group": "Fm-3m", "share_of_atoms": 0.273, "formation_energy_eV_per_atom": -1.007, "structure_is_by_analogy": true}], "energy_above_that_mixture_meV_per_atom": 19}, "structure": {"cell": {"a": 4.657, "b": 6.612, "c": 14.085}, "sites": [["Li", "4g", 0, 0.2867, 0], ["Li", "4i", 0, 0, 0.1801], ["Li", "8l", 0, 0.2318, 0.3393], ["Sb", "4j", 0.5, 0, 0.3232], ["Po", "2b", 0, 0.5, 0.5]], "relaxed_in": "r²SCAN", "before_relaxation": {"source": "a guess, made by putting other elements into another crystal's structure, with its cell estimated from like compounds, by learned potentials and a fit to DFT's volumes", "space_group": "Immm", "cell": {"a": 4.674, "b": 6.532, "c": 14.123}, "sites": [["Li", "4g", 0, 0.2872, 0], ["Li", "4i", 0, 0, 0.1811], ["Li", "8l", 0, 0.2329, 0.3385], ["Sb", "4j", 0.5, 0, 0.324], ["Po", "2b", 0, 0.5, 0.5]]}}, "notes_on_the_results": {"notes": ["The formation energy is relative to bcc Li, rhombohedral Sb and simple cubic Po.", "The relaxed crystal is itself among the listed phases, one built by analogy with a form of Li₈Sb₂Te.", "No moments survive from a start with parallel spins.", "The band gap is direct, at the zone-boundary point k = (0, 0, 1). The valence bands are as high at a point near k = (0, 0, 0.67), to within 0.01 eV. Here k is in the reciprocal axes of the conventional cell."]}, "run_times": {"relaxation_and_ground_state": ["The learned potential PET-MAD, first guess at the structure, which DFT may not use (11 atoms): 11 s on 4 vCPUs (Intel Xeon).", "Our DFT code, r²SCAN single point, 3 runs (11 atoms): from 3 s (24 k-points) to 24 s (48 k-points, spin-polarised) on 4 vCPUs (Intel Xeon), summing to 43 s.", "Our DFT code, r²SCAN relaxation (11 atoms, 48 k-points, 5 steps): 33 s on 4 vCPUs (Intel Xeon).", "Our DFT code, r²SCAN single point with band energies, 2 runs (11 atoms, 48 k-points): 14 s (bands at 34 k-points) and 17 s (bands at 79 k-points) on 4 vCPUs (Intel Xeon).", "Our DFT code, r²SCAN+SOC single point with band energies, 2 runs (11 atoms, 24 k-points): 16 s (bands at 10 k-points) and 96 s (with a search for the band edges over many further k-points) on 16 vCPUs (Intel Xeon).", "Together these used 38 vCPU-minutes."]}}